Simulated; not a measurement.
{"formula": "La2EuB10O19", "space_group": "C2", "property": "band gap", "method": {"name": "HSE06, without phonons or spin–orbit coupling", "program": "our DFT code", "known_error": "In our tests on three rock-salt chalcogenides of divalent europium, HSE06's gap was 1 to 1.5 eV narrower than the measured one, and we have no test on its other compounds."}, "notes": ["With divalent europium this gap depends on the code: VASP's is usually about 0.3 eV narrower than our DFT code's.", "HSE06's band edges were sought on its k-mesh, at points where the ground state's bands lie at or near their edges, and where its own levels pointed to a narrower gap. So a place that symmetry doesn't fix is usually taken from those bands, and is only rough.", "HSE06 with spin–orbit coupling isn't set up here for magnets.", "Coordinates of k are in the reciprocal axes of the conventional cell.", "The remaining notes are on the crystal's structure and ground state.", "r²SCAN can make the volume of a compound of divalent Eu 5% too small.", "r²SCAN puts europium's filled 4f states too high, so the real gap may be much wider than r²SCAN's.", "r²SCAN can choose the wrong magnetic order, or give one to a crystal that really has none."], "caution": "The crystal's structure or ground state is in some doubt; see the notes after the results.", "structure": {"cell": {"a": 11.157, "b": 6.578, "c": 9.213, "beta": 91.41}, "sites": [["La", "4c", 0.1641, 0, 0.6452], ["Eu", "2a", 0, 0.1831, 0], ["B", "4c", 0.0386, 0.6758, 0.3433], ["B", "4c", 0.0654, 0.3059, 0.3755], ["B", "4c", 0.1161, 0.4427, 0.7636], ["B", "4c", 0.1724, 0.9837, 0.2953], ["B", "4c", 0.2338, 0.977, 0.0342], ["O", "2b", 0, 0.2314, 0.5], ["O", "4c", 0.0189, 0.2927, 0.7484], ["O", "4c", 0.0721, 0.8743, 0.3699], ["O", "4c", 0.0731, 0.6471, 0.7141], ["O", "4c", 0.1103, 0.5198, 0.388], ["O", "4c", 0.1461, -0.0122, 0.1399], ["O", "4c", 0.1487, 0.4543, 0.9186], ["O", "4c", 0.1753, 0.1867, 0.3615], ["O", "4c", 0.198, -0.0029, 0.8944], ["O", "4c", 0.2164, 0.3759, 0.6759]], "relaxed_in": "r²SCAN", "starting_structure": "a guess, made by putting other elements into another crystal's structure, and relaxing or resizing it with learned potentials"}, "values": {"band_gap_eV": 2.97, "gap_type": "direct", "valence_top_at": "near k = (0, 0.67, 0)", "conduction_bottom_at": "near k = (0, 0.67, 0)", "least_direct_gap_eV": 2.97, "band_gap_with_spin_orbit_eV": null}, "ground_state": {"method": "r²SCAN", "program": "our DFT code", "energy_above_hull_meV_per_atom": 0, "band_gap_eV": 0.32, "magnetic_order": "ferromagnetic", "kind_of_order_is_decided_in_this_method": false}, "notes_on_the_results": {"notes": ["Both edges belong to the majority spin.", "The valence bands are as high at the zone-boundary point k = (1, 0, −0.5), to within 0.01 eV.", "The conduction bands are as low at Γ, to within 0.01 eV.", "The remaining notes are on the crystal's structure and ground state.", "The magnetic order is undecided, since the lowest states are too close to rank with confidence."]}, "run_times": {"this_property": ["Our DFT code, HSE06 single point with band energies (32 atoms, 24 k-points, bands at 3 k-points, spin-polarised): 1.7 min on 16 vCPUs (Intel Xeon)."]}}